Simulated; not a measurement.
{"formula": "PrSbO4", "space_group": "P2_1/c", "property": "orbital make-up of the electronic states", "method": {"name": "r²SCAN, with Löwdin's projections of the states", "program": "our DFT code", "known_error": "In our tests on 61 crystals, our DFT code and VASP agreed within 0.05 eV on a centre and 1 point on a share nine times in ten, but another choice of orbitals often changes a share by 10 to 60% of itself, and typically moves a centre by 0.1 eV, or by 0.3 for an early metal's d and 0.7 for a metal's p."}, "notes": ["Our DFT code projects the states on free atoms' orbitals, made orthogonal by Löwdin's method, and our own script averages over energy, so counts and shares are approximate.", "A shell's centre is the mean energy of the middle 80% of its filled states, over all its element's atoms, and its marks are the means around their 10% and 90% points. Its count includes its share of the bonds, so a formally empty shell has one too.", "What a shell has below the lowest energy that is counted, as in the 2s bands of N, O and F, is left out, so its count can be short.", "Energies are from the valence-band top, and states are counted down to −12 eV, or −17 for Sb 5s. A shell may have gaps between its marks, so its centre is a mean and needn't be a level. Weight in a distant band can pull a mark far out, and the centre too.", "The shares of the highest filled and the lowest empty state are means over any states that are degenerate with them. Those within 0.3 eV can differ, since a flatter band nearby can outweigh that state.", "The rest of the states lies in shells that aren't named, such as most elements' outer s, or in no orbital, as between the atoms. Most metals' empty p shells aren't projected on, so their neighbours' counts and shares take in part of that weight.", "The d shell of Pr is wide enough to take in part of the neighbours' states, so its weight in the filled states can be too high.", "These states are calculated without spin–orbit coupling, which would split Sb 5p.", "The remaining notes are on the crystal's structure and ground state.", "Pr is calculated as trivalent, with its 4f electrons held in the core, so their moment and levels are left out. Its PAW file is pslibrary's, regenerated with an added f projector that was set by agreement with VASP.", "Pr's filled 4f level can really lie above the anions' bands, and narrow the gap greatly.", "The gap in r²SCAN is usually too narrow, unless a real 4f level lies inside it.", "The ground state's values with spin–orbit coupling are our DFT code's without it, plus the changes that VASP finds in r²SCAN, since our DFT code can't add it with our PAW files that hold 4f electrons in the core."], "caution": "The crystal's structure or ground state is in some doubt; see the notes after the results.", "values": {"filled_shells": {"Pr 5d": {"electrons_per_atom": 1.1, "centre_eV": -2.16, "lower_mark_eV": -4.3, "upper_mark_eV": -0.7}, "Sb 5s": {"electrons_per_atom": 0.7, "centre_eV": -7.74, "lower_mark_eV": -10.3, "upper_mark_eV": -4.7}, "Sb 5p": {"electrons_per_atom": 1.1, "centre_eV": -4.28, "lower_mark_eV": -6.3, "upper_mark_eV": -2.5}, "O 2p": {"electrons_per_atom": 5.0, "centre_eV": -1.83, "lower_mark_eV": -5.0, "upper_mark_eV": -0.3}}, "shares_within_0.3_eV_of_the_valence_band_top_percent": {"O 2p": 95, "Pr 5d": 2, "the rest": 2}, "shares_within_0.3_eV_of_the_conduction_band_bottom_percent": {"O 2p": 35, "Sb 5s": 33, "Sb 5p": 4, "Pr 5d": 2, "the rest": 27}, "shares_of_the_highest_filled_state_percent": {"O 2p": 96, "Pr 5d": 1, "the rest": 2}, "shares_of_the_lowest_empty_state_percent": {"O 2p": 31, "Sb 5s": 31, "Sb 5p": 4, "the rest": 34}}, "structure": {"cell": {"a": 7.696, "b": 5.564, "c": 7.724, "beta": 100.81}, "sites": [["Pr", "4e", 0.1532, 0.2262, 0.4014], ["Sb", "4e", 0.3361, 0.7322, 0.1999], ["O", "4e", 0.1212, 0.5246, 0.1735], ["O", "4e", 0.1721, 0.5052, 0.6321], ["O", "4e", 0.333, 0.6472, 0.9467], ["O", "4e", 0.4412, 0.0872, 0.7936]], "relaxed_in": "r²SCAN", "starting_structure": "a calculated one from the Materials Project"}, "ground_state": {"method": "r²SCAN", "program": "our DFT code", "energy_above_hull_meV_per_atom": 0, "magnetic_order_without_4f_moments": "none"}, "notes_on_the_results": {"notes": ["The remaining notes are on the crystal's structure and ground state.", "Only estimates put some other structures of this formula higher, so one may still be lower. They rest partly on a stored DFT result in our DFT code's r²SCAN+rVV10, shifted by a fit to the scale of our DFT code's r²SCAN, and partly on a structure that a learned potential relaxed, and DFT didn't."]}, "run_times": {"this_property": ["Our DFT code, r²SCAN single point with density of states (24 atoms, 80 k-points, 640-point k-mesh for the density of states): 76 s on 16 vCPUs (AMD EPYC)."]}}